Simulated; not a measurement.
{"formula": "Pt2In3", "space_group": "P-3m1", "property": "vacancy", "of": {"defect": "Pt vacancy", "charge": 0}, "method": {"name": "r²SCAN supercell, relaxed in a fixed cell", "program": "dft", "known_error": "In 25 pure metals the vacancy's energy was 0.3 eV from the measured one on average and up to 1.1 eV off; no alloy or metallic compound was checked, and of magnetic compounds only two oxides, whose O vacancies were 0.3 and 0.9 eV too high."}, "notes": ["It is in a supercell of 50 atoms that repeats every 9.7 Å.", "In the compound the chemical potential of Pt is at most its element's, and wherever it is lower, the vacancy costs less by as much.", "The values leave out spin–orbit coupling."], "values": {"formation_energy_with_its_atom_put_in_its_element_eV": 1.54, "the_same_with_no_atom_moved_eV": 1.67, "element_as": "fcc Pt (space group Fm-3m)", "change_of_net_moment_muB": 0.0}, "structure": {"cell": {"a": 4.566, "c": 5.569}, "sites": [["Pt", "2d", "1/3", "2/3", 0.1623], ["In", "1a", 0, 0, 0], ["In", "2d", "1/3", "2/3", 0.6504]], "relaxed_in": "r²SCAN", "starting_structure": "a calculated one from the Materials Project"}, "ground_state": {"method": "r²SCAN", "program": "dft", "energy_above_hull_meV_per_atom": 14, "magnetic_order": "none"}, "notes_on_the_results": {"notes": ["Relaxing moves the nearest atoms: 8 In by 0.05 Å inwards on average; 3 Pt by 0.03 Å inwards on average.", "A learned potential (PET-OMat) gave DFT its first guess, and found no other low minimum by pushing the atoms around this vacancy."]}, "run_times": {"this_property": ["The learned potential PET-OMat, relaxations of a supercell with a vacancy (49 atoms, 1 defect position): 31 s on 16 vCPUs (AMD EPYC).", "r²SCAN relaxation in a fixed cell, 2 runs (3×3×3 k-mesh): 4.2 min (49 atoms, 3 steps) and 5.2 min (50 atoms, 4 steps) on 16 vCPUs (AMD EPYC).", "r²SCAN single point, 5 runs: from 38 s (5 atoms, 1,500 k-points) to 9.4 min (49 atoms, 3×3×3 k-mesh, spin-polarised) on 16 vCPUs, summing to 25 min.", "r²SCAN single point (5 atoms, 270 k-points): 16 s on 4 vCPUs (Intel Xeon).", "Together these used 9.2 vCPU-hours.", "Its runs, timed or not, include those on the perfect crystal, but not any shared ones behind its element's energy."]}}